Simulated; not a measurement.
{"material": "amorphous Al₀.₆Ge₀.₄O₁.₇ on 4H-SiC", "family": "amorphous insulators on GaN and silicon carbide", "design": {"channel": "4H-SiC", "host": "Al", "guest": "Ge", "share": 0.4, "nitrogen": 0}, "what": "band alignment of amorphous Al₀.₆Ge₀.₄O₁.₇ on 4H-SiC(0001)", "method": "The line-up is the mean of 10 stacks in r²SCAN, and the insulator's edges are the median of 6 vibrating cells in dielectric-dependent PBE0. All were quenched with the learned potential PET-MAD. The channel's edges are HSE06's, with spin–orbit coupling. The code is our DFT code, but for the channel's lattice and spin–orbit shift and the permittivity, which are VASP's. The interfaces are abrupt, with no interlayer. A stack has a gap if r²SCAN gives it over 0.3 eV at its one k-point. The others are averaged in, and the barriers are unsound if they are the majority. The optical permittivity is from r²SCAN in VASP.", "check_against_measurements": {"summary": "Barriers for holes were compared with 18 photoemission values from three groups, mostly of simple oxides on GaN. A change of insulator within one group's values was 0.63 eV off, against 1.03 eV for predicting no change, but among the metal oxides alone it was hardly better than predicting no change. Barriers for electrons failed the same check (1.6 eV off, no better than no change), and oxynitrides, the interface's own dipole and the other properties are unchecked.", "properties": {"barrier for holes": {"bar": "missed, with an error in a change of 0.63 eV, where 0.5 was allowed and predicting no change gives 1.03", "least_change_taken_as_resolved": "0.65 eV"}}, "failed": {"barrier for electrons": "an error in a change of 1.63 eV, against a bar of 0.50 and 1.60 for predicting no change"}}, "known_limit": "Against 12 measured cases on GaN and SiC, ten of this method's conduction edges were within about 0.8 eV, as often high as low. MgO's was about 3 eV too low, and that of an oxide of Al and Ti 1.5 eV too high. So a change in the barrier for electrons between insulators was no better than predicting none.", "caveats": ["By our own rule, a cell is partly crystallised if its cations' strongest Bragg peak is over half a perfect crystal's. Glassy ones have 0.15 to 0.4 of it, and some lie between.", "The hybrid's gaps of these glasses can miss those of real films by about 2 eV either way. Silica's is 9.9 eV against a measured 8.9 (Afanas'ev and Stesmans, 2000), and MgO's barriers on GaN are 2.3 eV for holes and 0.1 for electrons, against a measured 1.2 and 2.8 (Supardan and colleagues, 2019)."], "against_photoemission": "This very pair wasn't compared. In the check's Al₂O₃ on 4H-SiC, the insulator's conduction edge over the channel's valence edge is 0.82 eV below one group's measured value, and the barrier for holes is 0.71 eV above one group's measured value. This design may miss by another amount.", "percent_of_stacks_with_a_gap": 60.0, "channel_gap_ev": 3.137, "values": {"electron_barrier_ev": 0.571, "hole_barrier_ev": 3.064, "insulator_gap_ev": 6.773, "density_g_cm3": 3.265, "optical_permittivity": 2.612}, "standard_errors_of_sampling": {"electron_barrier_ev": 0.175, "hole_barrier_ev": 0.138, "insulator_gap_ev": 0.147, "density_g_cm3": 0.044, "optical_permittivity": 0.017}, "partly_crystallised_but_counted_with_the_rest": {"stacks": "0 of 10", "cells_of_the_glass": "0 of 6"}, "definitions": "The barrier for holes is the channel's valence edge less the insulator's, and that for electrons is the insulator's conduction edge less the channel's. By our own rule, the glass's valence edge passes over one filled level for every 20 anions, which in oxides usually puts it 0.2 to 0.7 eV under the highest, and with nitrogen can put it further. Its conduction edge passes over up to as many empty levels that are spread over fewer than ten atoms.", "run_times": ["r²SCAN and HSE06 on the channel's crystal in our DFT code (8 atoms): 8 s on 16 vCPUs (Intel Xeon).", "melt, quench and vibrations of the glass with PET-MAD, 6 runs (116 atoms): 2,377 to 3,209 s each on 4 vCPUs (AMD EPYC).", "r²SCAN relaxation of the glass in our DFT code, 6 runs (116 atoms): 170 to 387 s each on 16 vCPUs (AMD EPYC, Intel Xeon).", "levels of the glass in our DFT code, once with HSE06 and twice with dielectric-dependent PBE0, 6 runs (116 atoms): 204 to 743 s each on 16 vCPUs (AMD EPYC, Intel Xeon).", "melt and quench of the insulator on the channel with PET-MAD, 10 runs (288 atoms): 1,035 to 1,558 s each on 16 vCPUs (AMD EPYC).", "r²SCAN relaxation of the stack in our DFT code, 10 runs (384 atoms): 183 to 391 s each on 16 vCPUs (AMD EPYC, Intel Xeon)."]}